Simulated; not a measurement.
{"formula": "CsAuBr2Cl", "space_group": "I4/mmm", "property": "Bader charges", "method": {"name": "r²SCAN+rVV10, with Bader's analysis of the density", "program": "our DFT code", "known_error": "In our tests on over 100 crystals, our DFT code's and VASP's mean charges of an element differed by 0.01 e in the median, and by about 0.3 e at most, in perchlorates, where our DFT code's match a calculation with all the electrons."}, "notes": ["A Bader charge is not an oxidation state: in a salt it's usually smaller, and in an alloy it also counts how the atoms share the space.", "Our own script averages the atoms' charges, and gives any maximum of the density on a bond between two like atoms of a non-metal or metalloid to those atoms.", "The values leave out spin–orbit coupling."], "caution": "The crystal's structure or ground state is in some doubt; see the notes after the results.", "structure": {"cell": {"a": 7.651, "c": 10.895}, "sites": [["Cs", "4d", 0, 0.5, 0.25], ["Au", "2a", 0, 0, 0], ["Au", "2b", 0, 0, 0.5], ["Br", "8h", 0.23, 0.23, 0], ["Cl", "4e", 0, 0, 0.2873]], "relaxed_in": "r²SCAN+rVV10", "starting_structure": "a calculated one, made by putting other elements into a structure from the Materials Project or the Crystallography Open Database and relaxing it with the learned potential PET-OMat"}, "values": {"mean_charges_e": {"Cs": 0.87, "Au": 0.46, "Br": -0.39, "Cl": -0.55}, "mean_basin_volumes_Å3": {"Cs": 39.0, "Au": 20.9, "Br": 34.2, "Cl": 31.1}}, "ground_state": {"method": "r²SCAN+rVV10", "program": "our DFT code", "energy_above_hull_meV_per_atom": 0, "magnetic_order": "none"}, "notes_on_the_results": {"notes": ["The remaining notes are on the crystal's structure and ground state.", "In r²SCAN+rVV10, a gap as narrow as this crystal's is often half the real one, or less."]}, "run_times": {"this_property": ["Our DFT code, r²SCAN+rVV10 single point with Bader charges (10 atoms, 5×5×5 k-mesh): 33 s on 4 vCPUs (Intel Xeon)."]}}